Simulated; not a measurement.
{"title": "the first reaction of I• near the Ge–Ge back bond of (*Ge)₃GeI, on Ge(111), with one H on each top Ge atom", "sort": "an etchant's first reaction at a bond", "process": "chemical etching, by neutral molecules or atoms in a vacuum, with no ions, light or solvent", "equation": "the surface + I(g) → I (on the site's own Ge46), with none of the surface's bonds parted", "notation": "A star marks an atom that is bound to the rest of the solid, a dot a dangling bond, and (g) one molecule or atom in the gas.", "surface": "Ge(111), with one H on each top Ge atom. On the reacting Ge atom, I took the place of H.", "molecules": ["I, iodine atom"], "method": {"slab": "The slab was cut from the bulk crystal, with 3 bilayers and an H-capped back. The lowest bilayer and its H are held. For this record DFT relaxed all but the 27 held atoms of the slab's 72 (Ge₅₄H₁₇I), in a periodic cell of 12.00 by 12.00 Å at 120° (1.25 nm²) that is 25 Å high.", "dft": "Plane-wave PAW DFT, with a cutoff of 510 eV (around which the plane waves fade out), a 2×2 mesh of k-points shifted from Γ by 0.5 and 0.5 of a step, Gaussian smearing of 0.01 eV and a dipole correction. Each gas is one molecule in a box, at the same cutoff. Structures were converged on r²SCAN+rVV10's own forces, to 0.03 eV/Å unless a doubt says otherwise, by our optimiser, in which a learned potential only chooses the next point. Each energy is then a single point with a search for lower electronic states, magnetic ones included. The values in HSE06-D3(BJ), rev-vdW-DF2 and RPBE are such single points on r²SCAN+rVV10's structures, and not those methods' own minima or saddles. RPBE has no dispersion term, so can put a state that dispersion binds, as it does a large adsorbed molecule, far too high.", "search": "Paths were searched with the potential PET-MAD (PET-MAD-S 1.6, learned from r²SCAN without spin), with D3(BJ) added. From 4 choices of reacting atoms it relaxed 107 poses with the bonds half made, tried to climb from 14 of them to saddles, and drove the bonds from 26 other starts, and found 7 paths, repeats included. The choices were of these sorts: at the reacting atom; at its neighbour. 3 of the lowest paths were then tried in DFT. The record gives one that runs downhill from the gas if there is one, and otherwise the lowest, preferring those without side reactions. Each saddle has a negative curvature in DFT, and was followed down on both sides. A lower path, or another reaction altogether, may exist. Any barrier between the gas and the path's start wasn't searched for in DFT. Beside those counts, a second search from 27 new starts, with another learned potential, offered DFT two further paths. The path that is given came from it. Paths that begin after some other reaction were refused. That was so for 2 of the first search's tries, so another reaction may come first. DFT also relaxed an adsorbed form that an earlier search had met on this surface, for this step or another. That gave the adsorbed complex, in which the gas lies 5.9 Å from the nearest of the surface's reacting atoms.", "clusters": "A value “on a cluster” is the slab's in HSE06-D3(BJ), plus the named method's less HSE06-D3(BJ)'s on H11Ge5I2, which is cut from each structure around the reacting atoms, with H on its 10 cut bonds. A gas is its own cluster. Those runs are the DFT code's, all-electron and scalar-relativistic, with the functionals in x2c-TZVPPall with added diffuse functions, and with no counterpoise correction. CCSD(T) is on restricted Hartree–Fock orbitals, with a frozen core and frozen natural orbitals, in x2c-TZVPPall, and MP2 adds the step to x2c-QZVPPall with diffuse functions, without extrapolating. Whatever the cluster leaves out, such as most of a molecule's binding by dispersion, stays the hybrid's.", "zero_point_terms": "They are harmonic, from the vibrations of 7 atoms at and around the reacting bonds, with all the others held.", "warnings": "The optimiser's points go through the program's interface for dynamics, which can warn of a trajectory's energy whenever the search jumps to an unrelated structure. A real change of electronic state at a given structure shows against its single point, and is then listed as a doubt."}, "known_errors": ["For five abstractions of H from silanes and germane by H or Br atoms in the gas, whose measured activation energies are 0.03 to 0.22 eV, r²SCAN+rVV10 and HSE06-D3(BJ) gave no barrier, and CCSD(T) on r²SCAN+rVV10's paths was 67% too low, so all missed our mark. The highest step of one atom's removal didn't predict the measured activation energies of eight whole etches of Si and SiO₂, and missed our mark. Three of those, all by halogens or their atoms, had a stage for which no path to a stable product was found, and the other five were off by 0.8 eV on average (about 80%).", "In a random 44 steps with a whole barrier, a harder search from another seed moved that by a mean 0.04 eV (3%), and lowered no highest saddle by over 0.05 eV, but in two it found only a barrier 0.3 or 0.5 eV (5 or 48%) higher. Of eight with a partial or stray path, it lowered one by 1.05 eV (75% of those barriers' mean). Of 11 with no barrier, it gave a saddle in one. ", "Energies are electronic ones, extrapolated to no smearing, with no zero-point, thermal or entropy terms and no spin–orbit coupling. They hold for this slab and coverage, and the slab's size wasn't varied for this case.", "Only this bond was searched, so the etchant may react more easily at another. "], "doubts": ["Semilocal DFT spreads an unpaired electron too widely, which usually lowers a radical's barriers, and can remove them.", "Spin–orbit coupling is left out. It lowers a free halogen atom more than a bound one, so energies from the gas are too low, slightly for Cl and most for I.", "Some of these results are doubtful; see the notes after them."], "reacting_bonds": {"mechanism_searched": "A search for the cleavage of just this bond found no path from the whole etchant and surface. So this one asked only for the radical's binding to either of its atoms, and the equation tells what followed.", "how_the_search_began": "at the reacting atom", "bonds_to_form": ["Ge46–I73"]}, "outcome": "One saddle was found on the path. The path's end is barely a minimum, and would hardly last. The etchant first binds elsewhere (Ge50–I73), so the path includes its moves there and back. In the adsorbed complex I73 is partly bonded to H67, at 1.89 Å. That counts as adsorption, since Ge50–H67 only stretches from 1.54 to 1.73 Å.", "values": [{"quantity": "barrier, on a path where the etchant first binds elsewhere"}, {"quantity": "saddle's energy from the gas, on a path where the etchant first binds elsewhere"}, {"quantity": "reverse barrier, on a path where the etchant first binds elsewhere"}, {"quantity": "adsorption energy", "definition": "The energy of the adsorbed complex less that of the reactants apart. It's negative where the gas binds, before it reacts. Only places near the reacting sites were searched.", "eV": {"r²SCAN+rVV10": -0.65, "CCSD(T) on a cluster": -0.41, "HSE06-D3(BJ)": -0.69, "rev-vdW-DF2": -0.74, "RPBE": -0.38, "ωB97M-V on a cluster": -0.39}, "agreement": "The slab's 3 methods with dispersion agree on the sign, and span 0.09 eV, or 14% of r²SCAN+rVV10's value. RPBE, without dispersion, has the same sign as r²SCAN+rVV10.", "zero_point_term_to_add_eV": {"r²SCAN+rVV10": -0.07}}, {"quantity": "reaction energy", "definition": "The energy of the path's end less that of the reactants apart. It's negative where the step releases energy. The product is the minimum in which this path ends, and may not be the lowest.", "eV": {"r²SCAN+rVV10": -0.15, "CCSD(T) on a cluster": null, "HSE06-D3(BJ)": -0.06, "rev-vdW-DF2": -0.48, "RPBE": 0.13, "ωB97M-V on a cluster": null}, "agreement": "The slab's 3 methods with dispersion agree on the sign, and span 0.42 eV, or 280% of r²SCAN+rVV10's value. RPBE, without dispersion, has the opposite sign to r²SCAN+rVV10.", "zero_point_term_to_add_eV": {"r²SCAN+rVV10": 0.0}}], "notes": ["Where two minima follow each other on the path, the saddle between them wasn't located. They can differ in conformation or in bonding.", "CCSD(T) on a cluster gave no energy for the saddle and the path's end. A closed shell or a doublet on the cluster can't stand for the slab's spin.", "ωB97M-V on a cluster gave no energy for the saddle and the path's end. A closed shell or a doublet on the cluster can't stand for the slab's spin."], "states": {"about": "All of these are r²SCAN+rVV10's, unless a key names another method. An atom's number is its place in the cell, and a bonded neighbour is any atom within about 1.3 times the sum of the covalent radii, which at a saddle can be a mere contact. Energies count from the surface before the step, with any arriving gas far away. An imaginary wavenumber is from DFT's curvature along a direction that the optimiser's model gave, so its size is a lower limit. Stiff vibrations are the harmonic ones above 1300 cm⁻¹, of the atoms around the reacting bonds alone. Bader's charges are left out where their basins were doubtful, and on a slab with covalent bonds between like atoms, where their signs can mislead. Löwdin's are on another scale, and are too positive by the electrons that their orbitals miss, as their mean shows. Atoms' moments are Hirshfeld's. A slab's gap and edges are those of the whole thin slab at its k-points, surface states and underside included, so they aren't the material's own. Those points omit Γ, so they can overstate even the slab's gap, and serve only to compare states. The dipole is the whole cell's, and is positive where its positive end is on top.", "in_order": [{"state": "the surface before the step", "is": "a minimum", "stiff_vibrations_per_cm": [2039], "bonded_neighbours_Å": {"Ge46": "Ge40 2.44, Ge39 2.44, Ge37 2.44, I72 2.57"}, "loewdin_charges_e": {"Ge46": 0.14, "mean of all atoms": 0.03}, "gap_eV": {"r²SCAN+rVV10": 1.48, "HSE06-D3(BJ)": 1.82}, "band_edges_from_the_vacuum_eV": {"r²SCAN+rVV10": {"highest_filled": -4.95, "lowest_empty": -3.47}, "HSE06-D3(BJ)": {"highest_filled": -5.13, "lowest_empty": -3.3}}, "dipole_e_Å": -0.17}, {"state": "the arriving gas", "is": "an atom of I", "bonded_neighbours_Å": {"I73": "none"}, "loewdin_charges_e": {"I73": 0.01, "mean of all atoms": 0.01}, "moments_muB": {"molecule": 1.0, "I73": 1.0}}, {"state": "the adsorbed complex", "is": "a minimum off the path, the lowest that was found with the gas whole, which may lie at another site", "energy_eV": -0.65, "lengths_Å": {"I73–H67": 1.89, "I73–Ge50": 3.58}, "bonded_neighbours_Å": {"Ge50": "H67 1.73, Ge40 2.43, Ge44 2.43, Ge41 2.43", "H67": "Ge50 1.73, I73 1.89", "I73": "H67 1.89"}, "loewdin_charges_e": {"Ge50": 0.11, "H67": 0.0, "I73": -0.16, "mean of all atoms": 0.03}, "moments_muB": {"cell": 1.0, "I73": 0.44, "Ge50": 0.25}, "gap_eV": {"r²SCAN+rVV10": 0.28, "HSE06-D3(BJ)": 0.65}, "dipole_e_Å": -0.47, "other_bonds_since_the_reactants": "H67–I73 formed"}, {"state": "the path's start", "is": "a minimum", "energy_eV": -0.55, "lengths_Å": {"Ge46–I73": 4.89}, "other_bonds_since_the_reactants": "I72–I73 formed"}, {"state": "intermediate 1", "is": "a minimum", "energy_eV": -0.24, "lengths_Å": {"Ge46–I73": 4.19}, "other_bonds_since_the_reactants": "Ge50–I73 formed"}, {"state": "the saddle", "is": "a saddle", "energy_eV": -0.14, "lengths_Å": {"Ge46–I73": 3.09}, "imaginary_wavenumber_per_cm": 29, "stiff_vibrations_per_cm": [2083], "bonded_neighbours_Å": {"Ge46": "Ge37 2.47, Ge40 2.51, Ge39 2.54, I72 2.64, I73 3.09", "I73": "Ge46 3.09"}, "loewdin_charges_e": {"Ge46": 0.18, "I73": -0.31, "mean of all atoms": 0.03}, "gap_eV": {"r²SCAN+rVV10": 0.0, "HSE06-D3(BJ)": 0.0}, "dipole_e_Å": -0.64}, {"state": "the path's end", "is": "a minimum", "energy_eV": -0.15, "lengths_Å": {"Ge46–I73": 2.89}, "stiff_vibrations_per_cm": [2095], "bonded_neighbours_Å": {"Ge46": "Ge37 2.48, Ge40 2.53, Ge39 2.59, I72 2.67, I73 2.89", "I73": "Ge46 2.89"}, "loewdin_charges_e": {"Ge46": 0.19, "I73": -0.26, "mean of all atoms": 0.03}, "gap_eV": {"r²SCAN+rVV10": 0.0, "HSE06-D3(BJ)": 0.0}, "dipole_e_Å": -0.62}]}, "structures": {"about": "Positions in Å of the reacting groups and the atoms that hold them, with the vacuum along +z. The minima and saddles are r²SCAN+rVV10's. The slab is periodic in its plane, so two bonded atoms may be printed a cell apart.", "the path's start": "Ge37 1.97 8.10 14.05; Ge39 4.01 4.58 14.04; Ge40 6.04 8.10 14.05; Ge46 4.01 6.93 14.72; I72 4.01 6.77 17.32; I73 4.03 9.69 18.76", "the saddle": "Ge37 1.99 8.10 14.18; Ge39 3.99 4.68 14.06; Ge40 6.01 8.10 14.22; Ge46 3.96 6.97 15.15; I72 3.65 5.63 17.40; I73 4.24 9.14 17.33", "the path's end": "Ge37 2.00 8.10 14.19; Ge39 4.00 4.71 14.10; Ge40 6.00 8.09 14.20; Ge46 3.97 7.03 15.26; I72 3.76 5.49 17.44; I73 4.13 9.04 17.33"}, "notes_on_the_results": {"doubts": ["Another proposed path, which might be lower, came to nothing in DFT. It reacted in another way first.", "In intermediate 1, the saddle and the path's end the total moment doesn't fit the number of electrons, since levels are partly filled over the k-points. That is no true spin state of one reacting site."]}, "run_times": ["r²SCAN+rVV10 relaxation, with the learned potential PET-MAD choosing the steps, 9 runs (72 to 73 atoms): 49 to 12,131 s each on 16 vCPUs (AMD EPYC, AMD EPYC 9755, Intel Xeon).", "r²SCAN+rVV10 single point, with a search for lower electronic states, 13 runs (72 to 73 atoms): 184 to 409 s each on 16 vCPUs (AMD EPYC, AMD EPYC 9755, Intel Xeon, Intel Xeon 6975P-C, Intel Xeon Platinum 8488C).", "search for the step's paths with the learned potential PET-MAD and D3(BJ), 2 runs (73 atoms): 2,754 to 2,845 s each on 16 vCPUs (AMD EPYC).", "starts for a second search with the learned potential PET-MAD and D3(BJ), 2 runs (73 atoms): 134 to 197 s each on 8 vCPUs (AMD EPYC).", "searches for saddles and their ends with a learned potential, and not DFT, 2 runs (73 atoms): 46 to 55 s each on one shared H100.", "r²SCAN+rVV10 relaxation of a molecule in the DFT code, with the learned potential PET-MAD choosing the steps (1 atoms): 49 s on 8 vCPUs (AMD EPYC).", "r²SCAN+rVV10 single point of a molecule in the DFT code, with a search for lower electronic states (1 atoms): 74 s on 8 vCPUs (AMD EPYC).", "r²SCAN+rVV10 search for saddles and their ends in the DFT code, with the learned potential PET-MAD choosing the steps, 2 runs (73 atoms): 6,449 to 26,171 s each on 16 vCPUs (Intel Xeon, Intel Xeon 6975P-C).", "search for the lowest product with the learned potential PET-MAD and D3(BJ) (73 atoms): 171 s on 16 vCPUs (AMD EPYC).", "single points on a second search's paths with the learned potential PET-MAD and D3(BJ) (73 atoms): 59 s on 4 vCPUs (Intel Xeon).", "rev-vdW-DF2 single point of a molecule in the DFT code, with a search for lower electronic states (1 atoms): 57 s on 8 vCPUs (AMD EPYC).", "RPBE single point of a molecule in the DFT code, with a search for lower electronic states (1 atoms): 26 s on 8 vCPUs (AMD EPYC).", "HSE06-D3(BJ) single point of a molecule in the DFT code, with a search for lower electronic states (1 atoms): 38 s on 8 vCPUs (AMD EPYC).", "rev-vdW-DF2 single point, with a search for lower electronic states (72 atoms): 124 s on 16 vCPUs (AMD EPYC 9755).", "RPBE single point, with a search for lower electronic states (72 atoms): 106 s on 16 vCPUs (AMD EPYC 9755).", "HSE06-D3(BJ) single point, with a search for lower electronic states (72 atoms): 23 s on one H100.", "rev-vdW-DF2 single points on 3 structures in the DFT code, with a search for lower electronic states (73 atoms): 900 s on 16 vCPUs (AMD EPYC 9755).", "RPBE single points on 3 structures in the DFT code, with a search for lower electronic states (73 atoms): 627 s on 16 vCPUs (AMD EPYC 9755).", "HSE06-D3(BJ) single points on 3 structures in the DFT code, with a search for lower electronic states (73 atoms): 81 s on one H100.", "r²SCAN+rVV10 force constants by finite differences in the DFT code, 4 runs (72 to 73 atoms): 735 to 2,178 s each on 16 vCPUs (AMD EPYC 9755, Intel Xeon 6975P-C).", "r²SCAN+rVV10 force constants by finite differences in the DFT code (1 atoms): 93 s on 8 vCPUs (AMD EPYC).", "single points of a molecule or a capped cluster in HSE06-D3(BJ), ωB97M-V, r²SCAN+rVV10, in a triple-zeta basis, in the DFT code, 3 runs (1 to 18 atoms): 7 to 81 s each on 8 vCPUs (AMD EPYC).", "CCSD(T) of a molecule or a capped cluster in a triple-zeta basis, with MP2 in a quadruple-zeta one, in the DFT code, 2 runs (17 to 18 atoms): 55 to 558 s each on 32 vCPUs (AMD EPYC).", "CCSD(T) of a molecule or a capped cluster in a triple-zeta basis, with MP2 in a quadruple-zeta one, in the DFT code (1 atoms): 23 s on 8 vCPUs (Intel Xeon).", "search for open lines to the bond with the learned potential PET-MAD and D3(BJ) (73 atoms): 225 s on 16 vCPUs (AMD EPYC).", "r²SCAN+rVV10 search for a direct attack in the DFT code, with the learned potential PET-MAD choosing the steps (73 atoms): 2,651 s on 16 vCPUs (Intel Xeon 6975P-C)."]}